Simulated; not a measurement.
{"formula": "Mg2HfFe9", "space_group": "R-3m", "property": "electric field gradients and quadrupole couplings", "method": {"name": "r²SCAN", "program": "dft", "known_error": "In our tests on 74 crystals, none a known magnet or with a U, 83 quadrupole couplings lay typically 10% from the measured ones, but small ones can be far off, and in four salts with nearly degenerate d orbitals Fe's Mössbauer splittings were mostly 1.6 to 3 times too large."}, "notes": ["The gradients are for atoms at rest. Vzz is the tensor's principal value of largest size. A coupling is the size of eQVzz/h, for the isotope's tabulated quadrupole moment Q (Stone, IAEA, INDC(NDS)-0833, 2021). A site's number counts its element's sites in the structure's order.", "Spin–orbit coupling is left out, which can move the gradients at and beside Hf. In our tests it moved some heavy elements' by next to nothing, and Bi's in Bi₂Se₃ by over half.", "At Hf, Fe1, Fe2 and Fe3, a coarser mesh of k-points may change the gradient by up to a quarter, or by 0.04 × 10²¹ V/m² where it is small.", "The gradients are those of the magnetic state, whose order, uneven filling of the orbitals or slight distortion can give a site a gradient or an asymmetry that the structure's symmetry forbids. Where it makes a site's atoms differ, the largest is given. An NQR line leaves out the hyperfine field of that order, which would split it.", "The remaining notes are on the crystal's structure and ground state.", "r²SCAN puts the magnetic metals Cr, Fe and Co too low in energy beside many of their compounds, so one that has been made can seem unstable, most of all where that element is among its competing phases.", "r²SCAN can give a metal moments that are too large, or that the real one lacks, and can choose the wrong order."], "values": {"sites": {"Mg": {"Vzz_1e21_V_per_m2": 0.33, "asymmetry": 0.0, "Vzz_axis": "along c", "isotope": "25Mg", "quadrupole_coupling_size_MHz": 1.59, "highest_NQR_line_MHz": 0.476}, "Hf": {"Vzz_1e21_V_per_m2": 23.2, "asymmetry": 0.0, "isotope": "177Hf", "quadrupole_coupling_size_MHz": 1893, "highest_NQR_line_MHz": 406}, "Fe1": {"Vzz_1e21_V_per_m2": -9.18, "asymmetry": 0.0}, "Fe2": {"Vzz_1e21_V_per_m2": -7.17, "asymmetry": 0.0}, "Fe3": {"Vzz_1e21_V_per_m2": -7.86, "asymmetry": 0.43}}}, "structure": {"cell": {"a": 4.93, "c": 23.925}, "sites": [["Mg", "6c", 0, 0, 0.1434], ["Hf", "3a", 0, 0, 0], ["Fe", "3b", 0, 0, 0.5], ["Fe", "6c", 0, 0, 0.3331], ["Fe", "18h", 0.1669, 0.8331, 0.25]], "relaxed_in": "r²SCAN", "starting_structure": "a calculated one from the Alexandria database"}, "ground_state": {"method": "r²SCAN", "program": "dft", "energy_above_hull_meV_per_atom": 143, "magnetic_order": "ferromagnetic"}, "run_times": {"this_property": ["r²SCAN single point with electric field gradients, 2 runs (12 atoms, spin-polarised): 20 s (500 k-points) and 85 s (1,323 k-points) on 16 vCPUs."]}}